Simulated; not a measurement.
{"formula": "Sr2Pt3Ge", "space_group": "R-3m", "property": "relaxed structure and formation energy", "method": {"name": "r²SCAN", "program": "our DFT code", "known_error": "On alloys and other crystals with few anions or none in our tests, it missed measured formation enthalpies by 0.05 eV per atom and volumes by 1.5% on average. Its competing phases and elements may have used any of our builds. Put on one zero, their energies agreed within 0.13 meV per atom in nine of ten, but about one magnetic run in fifty ended in another state."}, "notes": ["A learned potential took the relaxation's first steps, and DFT finished it. No distortion of lower symmetry was looked for, except any that an order of spins or orbitals brings, so the crystal may be unstable against one.", "The values with spin–orbit coupling rest on a further run, with no atom moved. All the others leave it out. In our tests on six compounds, our DFT code and VASP differed by 0.01 eV per atom on average in the coupling's effect on the formation energy.", "The hull is built from a list of measured and predicted phases of these elements, in the same method. Most of those were relaxed by a learned potential and then loosely by DFT, which in a few left the potential's cell as it was.", "In our tests the cohesive energies of 22 transition metals missed by 0.4 eV per atom on average, and a compound carries its elements' errors in proportion.", "The states at the Fermi level are averaged over about 0.1 eV.", "The formation energy is relative to fcc Sr (ferromagnetic in r²SCAN, unlike the real metal; the moments lower that metal by about 8 meV per Sr atom), fcc Pt and diamond Ge.", "Our list of phases has no other structure of this formula, so none was compared."], "structure": {"cell": {"a": 5.7, "c": 12.783}, "sites": [["Sr", "6c", 0, 0, 0.376], ["Pt", "9d", 0.5, 0, 0.5], ["Ge", "3a", 0, 0, 0]], "relaxed_in": "r²SCAN", "before_relaxation": {"source": "a calculated one from the Alexandria database", "space_group": "R-3m", "cell": {"a": 5.736, "c": 12.964}, "sites": [["Sr", "6c", 0, 0, 0.3757], ["Pt", "9d", 0.5, 0, 0.5], ["Ge", "3a", 0, 0, 0]]}}, "values": {"formation_energy_eV_per_atom": -0.874, "energy_above_hull_meV_per_atom": 97, "cohesive_energy_eV_per_atom": 4.96, "band_gap_eV": 0.0, "states_at_fermi_level_per_eV_per_atom": 0.5, "unenhanced_sommerfeld_coefficient_mJ_per_K2_per_mol_of_atoms": 1.18, "density_g_per_cm3": 11.54, "volume_Å3_per_atom": 19.98, "magnetic_order": "none", "formation_energy_with_spin_orbit_eV_per_atom": -0.841, "band_gap_with_spin_orbit_eV": 0.0, "states_at_fermi_level_with_spin_orbit_per_eV_per_atom": 0.56, "dimensions_of_bonding": 3, "is_polar": false, "nearest_neighbours_Å": {"Pt–Ge": 2.69, "Sr–Pt": 3.14}, "neighbours": {"Sr": "9 Pt (3 at 3.14 and 6 at 3.26 Å), 4 Sr (1 at 3.17 and 3 at 3.47 Å) and 3 Ge at 3.34 Å", "Pt": "2 Ge at 2.69 Å, 4 Pt at 2.85 Å and 6 Sr (2 at 3.14 and 4 at 3.26 Å)", "Ge": "6 Pt at 2.69 Å and 6 Sr at 3.34 Å [icosahedron]"}, "lowest_mixture_of_other_formulas": [{"formula": "SrPt2", "space_group": "Fd-3m", "share_of_atoms": 0.5, "formation_energy_eV_per_atom": -0.946, "structure_is_from": "the Materials Project"}, {"formula": "SrPtGe", "space_group": "P2_13", "share_of_atoms": 0.5, "formation_energy_eV_per_atom": -0.996, "structure_is_from": "the Materials Project"}], "energy_above_that_mixture_meV_per_atom": 97}, "notes_on_the_results": {"notes": ["No lower state came from starting with parallel spins."]}, "run_times": {"relaxation_and_ground_state": ["The learned potential PET-MAD, first guess at the structure, which DFT may not use (6 atoms): 13 s on 4 vCPUs (Intel Xeon).", "Our DFT code, r²SCAN single point, 5 runs (6 atoms): from 6 s (7×7×7 k-mesh, light settings) to 12 s (9×9×9 k-mesh) on 4 vCPUs (AMD EPYC), summing to 48 s.", "Our DFT code, r²SCAN relaxation (6 atoms, 7×7×7 k-mesh, 5 steps): 15 s on 4 vCPUs (AMD EPYC).", "Our DFT code, r²SCAN single point with band energies (6 atoms, 432 k-points, bands at 189 k-points): 17 s on 4 vCPUs (AMD EPYC).", "Our DFT code, r²SCAN single point with density of states (6 atoms, 175 k-points, 1,400-point k-mesh for the density of states): 10 s on 4 vCPUs (AMD EPYC).", "Our DFT code, r²SCAN+SOC single point with density of states (6 atoms, 175 k-points, 1,400-point k-mesh for the density of states): 17 s on 16 vCPUs (AMD EPYC).", "Together these used 11 vCPU-minutes."]}}